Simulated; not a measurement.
{"kind": "the pinning of a ferroelectric domain wall by a point defect", "material": "ZrO₂", "phase": "the polar orthorhombic phase (Pca2₁), with its long axis a, its polar and spacer layers of oxygen stacked along b, and its polar axis c. Its non-polar parent is taken as the cubic fluorite", "condition": "on its own relaxed lattice", "wall": "180° wall on (010), with the tetragonal pattern reversed and the polar layers in register, which is locally Pbca", "domains": "B is A under the operation (a,b,−c) about a cation's site of the cubic fluorite. The tetragonal pattern is the oxygen columns' alternating shift along a.", "route": "As the wall moves, the threefold oxygens pass through the cations' plane, into the next tetrahedron along c. A layer that is half switched shears towards the monoclinic phase, and isn't counted as a form of this wall.", "defect": "Si in place of Zr, neutral", "site": "at (0, 0, 0) of the non-polar parent's cell", "method": "Plane-wave PAW DFT at 0 K, with no applied field and no zero-point energy, in our DFT code, whose builds are named with the runs below. The main method is r²SCAN+rVV10, on whose forces the structures were relaxed. The periodic cell has 168 sites and two walls, and is 35 Å long. Its vectors are held at the clean cell's, midway through a step. The defect repeats every 7.3 Å along the wall, one to 54 Å², and every energy is for that area. One wall was put at 4 places, 5.1 Å apart. At each, the defect began on its own site, wherever the switching had carried that, and its diffusion wasn't searched. Deep in a domain the defect lies 11.4 Å or more from either wall. Each time DFT relaxed it, the learned potential PET-MAD then relaxed 35 shaken copies, and DFT tried the lowest other forms that it found, and those from the wall's other places, if any. PET-MAD also relaxed up to 8 starts each time with one nearby oxygen moved by about 1 Å. DFT tried up to three low forms from those, and any like forms from the other places, short of a hop, which lowered none of the structures. A wall's stated distance leaves out any slide or lean of under a fifth of a step. At its lowest place, the host's moves and any empty site count from a clean cell whose wall lies only about there, which can shift them by 0.1 Å or more. A climbing elastic band joins each place to the next. It began on the clean wall's path, and on another too where PET-MAD found a lower one from other orders of the moving rows. The values in r²SCAN, PBEsol, LDA and HSE06 are single points on the main method's structures, stretched to each one's own lattice, which tend to agree better than separate relaxations would. VASP 6.6.1 repeated the main method's points, with its own PAW potentials at 600 eV. Our DFT code's energies are on a shifted 2×2×1 k-mesh, at a cutoff of 540 eV (510 in HSE06). Its search for lower electronic states was on for each of those points, which were closed shells, without spin.", "numerical_checks": "For 55 cases in AlN, GaN and ZnO, a cell of 1.5 or 2 times the area, with longer columns, changed 54 bindings by 0.012 eV on average (7% of their mean size, and 0.15 eV at most, though some under 0.04 eV rose by half or more), and one by 0.22 eV, or 46% (GaN's N vacancy with a charge of +3, which took another form in the wider cell). But the barrier through the defect, less the clean wall's, fell in 46 of the 47 that have one, on average by about 100% of its mean size, and in nine enough to change its sign. For three defects in PbTiO₃, at 2.25 times the area, those two changes were 27% and 87%. For six at HfO₂'s Pbca wall, at twice the area, they were 7% and 104%, and for a charged vacancy the second changed sign. At another of HfO₂'s (010) walls three bindings fell by 8 to 38%, most for a charged vacancy that had held the wall partway through a step. So barriers, and such bindings, hold only for the cell that is named. Other walls of fluorites, and the niobates, hadn't been compared so. In 16 cases VASP's bindings on the same structures differed by 4% on average. Three times as many shaken copies changed none of 15 defects in AlN, HfO₂ and PbTiO₃ by over 1 meV, but shakes can miss a lower form altogether. Only fluorites can have had such starts, and the method says if they did. ", "series": ["The 180° wall on (010), with the tetragonal pattern reversed and the polar layers in register, which is locally Pbca, moving so that the threefold oxygens pass through the cations' plane, into the next tetrahedron along c, in ZrO₂, on its own relaxed lattice, with a defect at (0, 0, 0) of the non-polar parent's cell, in a supercell of 168 sites, changing the defect", "The 180° wall on (010), with the tetragonal pattern reversed and the polar layers in register, which is locally Pbca, moving so that the threefold oxygens pass through the cations' plane, into the next tetrahedron along c, with Si in place of a cation, neutral, at (0, 0, 0) of the non-polar parent's cell, in a supercell of 168 sites, changing the crystal"], "lab_check": "No measured wall energy, barrier or binding energy was found for HfO₂ or ZrO₂, so these values are unchecked. Of the first twelve 180° walls calculated in Hf₀.₅Zr₀.₅O₂, the main method's lowest is the one that is locally Pbca, which is the one that has been imaged (PMC8814215). That is a weak test, since earlier calculations agree. A preprint's line scans find more La at two of HfO₂'s walls than in the domains (arXiv:2603.15041), and our mark, set beforehand, was that La paired with a vacancy binds by over 0.05 eV at more than half of the walls. It does so at four of the six that were calculated, one of them by only 0.07 eV, and the other two give no binding, since the vacancy hops. That too is weak, as it tests only a sign, and our rule for telling a hop was settled after those runs.", "doubts": ["Some of these results are doubtful; see the notes after them."], "frame": "The wall lies in the xy plane, with the domain A above it and B below, and a step moves it upwards, so that B grows. From the non-polar parent, A's cations are shifted against its anions towards +x, and B's towards −x, and at a 90° wall both towards +z as well. A row is a line of atoms along x.", "meanings": "The binding energy is how far the lowest of the wall's places lies below the defect deep in the domain that it prefers. It's about zero or negative for a defect that repels the wall. The highest climb is the largest rise from any place to a later one as the wall passes, where steps beyond those calculated are taken to have the clean barrier.", "binding_energy_eV": {"r²SCAN+rVV10": -0.04, "r²SCAN": -0.04, "PBEsol": -0.035, "LDA": -0.016, "HSE06": -0.039, "r²SCAN+rVV10 in VASP": -0.041}, "energy_deep_in_B_less_that_deep_in_A_eV": {"r²SCAN+rVV10": 0.0, "r²SCAN": 0.0, "PBEsol": 0.0, "LDA": 0.001, "HSE06": -0.001, "r²SCAN+rVV10 in VASP": -0.001}, "clean_wall's_barrier_eV": {"r²SCAN+rVV10": 0.656, "r²SCAN": 0.688, "PBEsol": 0.65, "LDA": 0.69, "HSE06": 0.768, "r²SCAN+rVV10 in VASP": 0.653}, "barrier_of_the_step_through_the_defect_upwards_and_downwards_eV": {"r²SCAN+rVV10": [0.725, 0.356], "r²SCAN": [0.742, 0.464], "PBEsol": [0.667, 0.271], "LDA": [0.667, 0.178], "HSE06": [0.786, 0.534], "r²SCAN+rVV10 in VASP": [0.726, 0.351]}, "highest_climb_to_pass_the_defect_upwards_and_downwards_eV": {"r²SCAN+rVV10": [1.226, 1.225], "r²SCAN": [1.256, 1.256], "PBEsol": [1.134, 1.134], "LDA": [1.222, 1.221], "HSE06": [1.32, 1.321], "r²SCAN+rVV10 in VASP": [1.239, 1.24]}, "agreement": "The methods agree on the sign of the defect's binding energy to the wall, and span 60% of the largest value. The methods agree on the sign of the barrier of the step through the defect, as the mean of its two directions, less the clean wall's, and span 68% of the largest value. The methods agree on the sign of the highest climb to pass the defect, in the harder direction, less the clean wall's barrier, and span 15% of the largest value.", "as_the_wall_passes": {"states": ["defect deep in A", "wall 8.8 Å below the defect", "top of band 1", "wall 3.8 Å below the defect", "top of band 2", "wall 1.2 Å above the defect", "top of band 3", "wall 6.3 Å above the defect", "defect deep in B"], "energies_eV": {"r²SCAN+rVV10": [0.0, 0.04, 0.906, 0.147, 0.872, 0.516, 1.226, 0.07, 0.0], "r²SCAN": [0.0, 0.04, 1.02, 0.226, 0.968, 0.504, 1.256, 0.067, 0.0], "PBEsol": [0.0, 0.035, 0.796, 0.051, 0.718, 0.447, 1.134, 0.057, 0.0], "LDA": [0.0, 0.034, 0.8, 0.016, 0.683, 0.505, 1.222, 0.059, 0.001], "HSE06": [0.0, 0.039, 1.108, 0.232, 1.017, 0.483, 1.32, 0.061, -0.001], "r²SCAN+rVV10 in VASP": [0.0, 0.04, 0.912, 0.155, 0.881, 0.53, 1.239, 0.069, -0.001]}}, "in_r²SCAN+rVV10": {"clean_wall_energy_mJ_per_m2": -23, "single_domain": {"lattice_Å": {"a": 5.271, "b": 5.06, "c": 5.083}, "change_of_polarisation_as_the_wall_passes_by_Berry_phases_µC_per_cm2": 132.8}, "deep_in_A": {"Si in place of Zr": {"distances_to_the_nearest_counter_ions_Å": [1.67, 1.68, 1.69, 1.69, 2.66, 2.66, 2.66, 2.78], "Bader_charge": 3.3}, "furthest_move_of_a_host_atom": "O, by 0.91 Å"}, "deep_in_B": {"Si in place of Zr": {"distances_to_the_nearest_counter_ions_Å": [1.67, 1.68, 1.69, 1.69, 2.65, 2.66, 2.66, 2.78], "Bader_charge": 3.3}, "furthest_move_of_a_host_atom": "O, by 0.90 Å"}, "at_the_lowest_of_the_wall's_places": {"Si in place of Zr": {"distances_to_the_nearest_counter_ions_Å": [1.67, 1.68, 1.69, 1.69, 2.65, 2.66, 2.66, 2.78], "Bader_charge": 3.3}, "furthest_move_of_a_host_atom": "O, by 0.90 Å"}}, "from_the_last_filled_level_to_the_first_empty_one_on_the_k-mesh_deep_in_A_deep_in_B_and_at_the_lowest_place_eV": {"r²SCAN+rVV10": [4.4, 4.4, 4.4], "HSE06": [5.53, 5.53, 5.53], "with_the_walls_and_no_defect": {"r²SCAN+rVV10": 4.53, "HSE06": 5.66}}, "structure_in_r²SCAN+rVV10": {"about": "The atoms within 3.9 Å of the defect at the lowest of the wall's places, in Å from it.", "atoms": ["Si 0.000 0.000 0.000", "O 0.904 -0.836 -1.134", "O -1.154 0.844 -0.885", "O -0.944 -0.977 1.008", "O 1.092 0.883 0.949", "O -1.356 1.582 1.637", "O 1.372 1.722 -1.489", "O 1.524 -1.697 1.376", "O -1.558 -1.743 -1.509", "Zr -2.419 -0.096 2.463", "Zr -2.399 2.510 0.131", "Zr 2.484 -0.099 2.429", "Zr 2.460 -0.002 -2.474", "Zr 0.031 -2.522 2.470", "Zr -2.466 -0.082 -2.530", "Zr 2.542 2.495 -0.067", "Zr 0.029 -2.598 -2.480", "O 0.771 -0.680 3.488", "Zr -2.541 -2.776 -0.067", "Zr 0.025 2.791 -2.591", "Zr -0.010 2.879 2.525", "Zr 2.683 -2.762 0.131"]}, "notes_on_the_results": {"doubts": ["Deep in A the defect shifted 1 of the rows beside it by over a third of a reversal.", "Deep in B the defect shifted 1 of the rows beside it by over a third of a reversal.", "Band 1 has more humps than its images resolve, so a lower form or path may have been missed.", "Band 3 has more humps than its images resolve, so a lower form or path may have been missed."]}, "run_times": ["r²SCAN+rVV10 relaxation of the unit cell in our DFT code, with starts or steps proposed by the learned potential PET-MAD, and its Berry phases (12 atoms): 42 s on 8 vCPUs (AMD EPYC).", "r²SCAN+rVV10 relaxations and elastic bands of a clean wall in our DFT code, with starts or steps proposed by the learned potential PET-MAD and a rough term for long-range fields (84 atoms): 971 s on 16 vCPUs (AMD EPYC).", "r²SCAN+rVV10 single points in our DFT code, with a search for lower electronic states, 3 runs (84 to 168 atoms): 196 to 2,236 s each on 16 vCPUs (AMD EPYC, AMD EPYC 9755).", "r²SCAN+rVV10 relaxations and elastic bands of the clean wall in the defect's cell, in our DFT code, with starts or steps proposed by the learned potential PET-MAD (168 atoms): 1,750 s on 16 vCPUs (AMD EPYC).", "r²SCAN+rVV10 relaxations of the defect with the wall at one place, in our DFT code, with starts or steps proposed by the learned potential PET-MAD, 6 runs (168 atoms): 435 to 1,473 s each on 16 vCPUs (AMD EPYC, Intel Xeon).", "r²SCAN+rVV10 relaxations in our DFT code, where the defect's forms at the wall's places differed, from each other's (168 atoms): 1,549 s on 16 vCPUs (AMD EPYC).", "a search by the learned potential PET-MAD for forms of the defect with one anion moved far, and r²SCAN+rVV10 relaxations in our DFT code of any low ones, 6 runs: 71 to 100 s each on 16 vCPUs (AMD EPYC).", "r²SCAN+rVV10 elastic bands of one step of the wall, in our DFT code, with starts or steps proposed by the learned potential PET-MAD, 3 runs (168 atoms): 2,924 to 5,395 s each on 16 vCPUs (AMD EPYC).", "r²SCAN relaxation of the unit cell in our DFT code, with starts or steps proposed by the learned potential PET-MAD, and its Berry phases (12 atoms): 49 s on 8 vCPUs (AMD EPYC).", "r²SCAN single points in our DFT code, with a search for lower electronic states, 2 runs (168 atoms): 416 to 1,977 s each on 16 vCPUs (AMD EPYC, AMD EPYC 9755).", "PBEsol relaxation of the unit cell in our DFT code, with starts or steps proposed by the learned potential PET-MAD, and its Berry phases (12 atoms): 51 s on 8 vCPUs (AMD EPYC).", "PBEsol single points in our DFT code, with a search for lower electronic states, 2 runs (168 atoms): 216 to 403 s each on 16 vCPUs (AMD EPYC 9755, Intel Xeon).", "LDA relaxation of the unit cell in our DFT code, with starts or steps proposed by the learned potential PET-MAD, and its Berry phases (12 atoms): 42 s on 8 vCPUs (AMD EPYC).", "LDA single points in our DFT code, with a search for lower electronic states, 2 runs (168 atoms): 222 to 371 s each on 16 vCPUs (AMD EPYC, AMD EPYC 9755).", "HSE06 relaxation of the unit cell in our DFT code, with starts or steps proposed by the learned potential PET-MAD (12 atoms): 51 s on 8 vCPUs (AMD EPYC).", "HSE06 single points in our DFT code, with a search for lower electronic states (168 atoms): 2,705 s on 16 vCPUs (AMD EPYC).", "HSE06 single points in our DFT code, with a search for lower electronic states (168 atoms): 131 s on one H100."]}